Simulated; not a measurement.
{"material": "amorphous SiO₂/largely crystalline HfO₂ with an oxide layer of 75% Sr and 25% Sn", "family": "dipole layers between amorphous silica and largely crystalline hafnia", "design": {"dopant": "Sr", "codopant": "Sn", "share": 25}, "added_cations_1e14_per_cm2": {"Sn": 1.81, "Sr": 5.44}, "method": "Learned potentials made this structure. NEP89 quenched the two films, and PET-MAD relaxed them, and then, with every mass set to 25 u, melted the middle of the stack at 5000 K, held it at 3200 K for 4.5 ps, cooled it to 1400 K in 9 ps and then to 100 K, and relaxed it. r²SCAN at 500 eV (PAW, Γ point, dipole correction) then relaxed it for up to 12 steps, towards 0.12 eV/Å. Atoms tagged 0 stayed where the potentials put them, and those tagged 2 moved as one body. The undoped stacks' and crystalline oxides' values were calculated beforehand in the DFT code, with the same PAW files. A threshold shift is the vacuum step of a blank, which is the same stack with a layer of HfO₂, less this stack's.", "check_against_measurements": "This method missed its check: for six elements, differences between mean shifts were 0.32 V off, where 0.25 was allowed and predicting no change gives 0.44. That supports a large change's direction, and not its size. The other quantities are unchecked. No measured shift was compared for Sn. Measured with Sr alone, in other stacks: the most negative of five caps of unknown dose (Kirsch et al., Applied Physics Letters, 2008), whose shifts were 0.25 to 0.6 V in size (Sivasubramani et al., VLSI Symposium 2007).", "limits": "There is no silicon channel, gate metal or fixed charge, and the layer was put at the interface by hand. The potentials have no explicit long-range electrostatics. PET-MAD's energies favour large dipoles more than r²SCAN's do, so it probably exaggerates differences between layers. The slab's free faces can set its gap. The melt's height is fixed by an assumed volume for each oxide, which the added thickness mostly repeats.", "note": "This is one small glass. Its step scatters from glass to glass by 0.6 to 1.2 V, depending on the layer, so only the mean of many is a prediction. A state's shares are as the DFT code divides it among the atoms, and another division would give other shares.", "zero_of_the_shifts": "The blank only adds HfO₂ to HfO₂, which should shift nothing, yet its vacuum step lies 0.26 ± 0.05 V from that of the stack with no layer, for an unknown cause. So the zero of these shifts is unsure by about that much, and those from the blank were mostly more negative than the measured ones.", "threshold_shift_of_all_cells_V": {"mean": -0.89, "standard_error": 0.088, "cells": 121, "mean_from_the_stack_with_no_layer": -0.623}, "r2SCAN": {"vacuum_step_hafnia_less_silica_eV": -0.443, "slab_gap_eV": 3.255, "highest_filled_state_shares": {"Si": 0.0, "O": 0.96, "Hf": 0.04, "Sn": 0.0, "Sr": 0.0}, "lowest_empty_state_shares": {"Si": 0.04, "O": 0.55, "Hf": 0.08, "Sn": 0.29, "Sr": 0.04}, "threshold_shift_V": -1.251, "largest_force_left_eV_per_angstrom": 0.096, "dopants": {"Sn": {"effective_coordination_number": 5.13, "oxygen_bond_angstrom": 2.051, "share_of_its_oxygens_on_Si": 0.36, "share_of_its_oxygens_on_Hf": 0.64}, "Sr": {"effective_coordination_number": 4.87, "oxygen_bond_angstrom": 2.511, "share_of_its_oxygens_on_Si": 0.64, "share_of_its_oxygens_on_Hf": 0.64}}, "Si_O_Si_bridges": 38, "oxygens_on_one_Si": 20, "O_O_bonds": 0}, "structure_from_the_learned_potentials": {"cell_angstrom": [10.5, 10.5, 29.0], "elements": "Si O O O O O Si O O O O O Si Si O Si O O O Si O O O Si O Si Si Si O O Si Si O Si Si Si O O O Si Si O Si O O Si O O O O O Si O Si O O O O Si O Si O Si O O O O O O O O O O O O O O O Hf Hf O O O O O Hf Hf Hf Hf O O O O O O O Hf O Hf Hf O Hf O Hf Hf O O O O O Hf O O O O O O Hf O O O Hf O O Hf Hf O Hf O O Hf O Hf Hf O Hf O O O O O O Hf Hf Sn Sr O O Sr Sr O Sr O O Sn O Sr Sr O O O O", "tags": "110111110011111110000100100001110110001000001000001010101010001011100111111222121221212111212211212222212221112112122112121111122212212211122211111111111111111111", "positions_angstrom": [[10.301, 2.335, 11.628], [2.346, 5.516, 12.829], [5.498, 1.942, 7.661], [5.187, 8.544, 11.859], [8.72, 2.492, 12.17], [3.6, 7.482, 10.054], [2.463, 6.594, 9.315], [10.044, 9.418, 12.294], [8.62, 5.064, 6.561], [3.021, 6.167, 7.867], [10.108, 7.278, 14.432], [7.673, 4.37, 10.794], [5.153, 7.747, 10.448], [7.235, 3.274, 11.886], [6.004, 2.355, 11.288], [8.903, 7.457, 15.478], [5.934, 6.324, 10.663], [2.45, 4.68, 5.658], [6.457, 4.384, 7.89], [3.416, 8.642, 6.122], [3.221, 0.674, 7.301], [8.205, 6.062, 9.072], [1.993, 8.897, 6.918], [6.089, 3.212, 6.838], [6.133, 1.48, 19.248], [8.752, 9.887, 7.183], [2.376, 6.126, 6.352], [6.188, 8.374, 7.673], [5.011, 3.895, 5.835], [3.918, 1.612, 9.783], [2.174, 4.437, 11.65], [4.378, 2.05, 11.305], [9.232, 0.253, 5.883], [7.575, 5.969, 10.577], [0.289, 3.638, 16.705], [0.744, 7.982, 7.444], [3.233, 3.182, 7.653], [9.786, 8.64, 7.355], [1.12, 7.513, 9.007], [7.53, 5.58, 7.677], [8.826, 3.444, 6.462], [0.48, 1.343, 7.501], [0.002, 1.269, 5.941], [3.533, 9.895, 5.091], [2.06, 5.347, 10.258], [3.462, 3.5, 6.054], [7.404, 2.807, 5.991], [4.726, 8.61, 7.055], [8.807, 0.345, 8.502], [3.287, 2.171, 5.147], [8.33, 6.94, 11.585], [3.953, 1.818, 8.202], [0.647, 1.278, 12.496], [2.821, 0.724, 5.694], [3.489, 3.435, 11.619], [9.991, 2.781, 5.534], [6.704, 4.002, 13.2], [9.069, 2.975, 8.004], [4.992, 3.99, 16.519], [6.768, 6.92, 7.255], [9.789, 1.638, 8.561], [0.836, 6.633, 6.514], [0.643, 10.25, 13.119], [7.237, 9.408, 7.009], [4.05, 0.874, 12.321], [10.266, 1.878, 10.07], [0.695, 3.715, 11.714], [3.229, 7.18, 5.441], [1.272, 0.677, 5.18], [6.346, 4.893, 16.419], [8.632, 6.059, 16.233], [5.995, 8.541, 9.29], [6.263, 5.53, 19.573], [6.203, 8.978, 19.754], [7.114, 3.489, 18.469], [10.131, 5.375, 23.859], [2.074, 5.381, 23.899], [7.642, 3.633, 22.091], [9.964, 0.291, 16.432], [0.926, 0.126, 23.479], [8.993, 5.294, 20.259], [10.168, 3.625, 21.902], [2.075, 8.874, 23.899], [0.239, 10.401, 14.679], [4.876, 5.387, 23.84], [10.27, 0.237, 19.763], [3.506, 8.88, 22.364], [10.117, 3.532, 19.824], [2.541, 5.485, 18.675], [3.897, 1.957, 20.201], [4.877, 1.886, 23.842], [0.949, 8.88, 20.093], [10.168, 7.127, 21.902], [4.917, 7.132, 21.882], [0.893, 1.963, 19.541], [4.229, 7.999, 14.724], [8.759, 5.383, 22.387], [3.697, 7.163, 18.239], [8.758, 1.883, 22.386], [0.926, 7.128, 23.481], [7.644, 7.135, 22.091], [6.167, 0.135, 23.474], [4.876, 8.884, 23.838], [2.283, 8.808, 18.64], [0.928, 3.626, 23.481], [2.388, 0.127, 22.081], [4.916, 3.63, 21.886], [2.098, 9.437, 13.026], [0.084, 4.238, 15.25], [3.81, 5.38, 20.254], [6.168, 3.634, 23.474], [5.791, 10.009, 14.268], [3.657, 8.791, 20.272], [7.316, 5.385, 23.903], [8.992, 1.902, 20.332], [2.39, 3.63, 22.084], [10.131, 8.883, 23.858], [7.812, 8.887, 18.447], [5.398, 2.401, 16.432], [2.078, 1.876, 23.898], [6.424, 7.451, 17.622], [6.168, 7.134, 23.471], [4.267, 4.044, 18.074], [1.014, 5.202, 19.924], [5.144, 7.195, 19.66], [7.663, 5.468, 17.972], [6.49, 10.071, 17.126], [3.507, 1.879, 22.367], [7.318, 1.886, 23.908], [7.64, 0.136, 22.092], [5.416, 3.545, 19.731], [7.316, 8.886, 23.904], [3.506, 5.382, 22.366], [4.827, 0.078, 19.784], [2.388, 7.13, 22.079], [8.758, 8.885, 22.385], [1.691, 4.26, 17.311], [9.604, 4.009, 17.81], [0.866, 10.169, 17.881], [4.915, 0.133, 21.885], [10.136, 1.877, 23.855], [10.166, 0.123, 21.899], [10.323, 7.01, 19.817], [5.895, 8.637, 15.789], [7.009, 1.585, 17.443], [4.885, 5.598, 13.527], [8.805, 7.114, 18.558], [3.674, 10.255, 18.18], [0.191, 7.161, 12.061], [2.646, 1.869, 17.818], [8.382, 1.592, 16.009], [8.24, 3.872, 14.97], [0.518, 2.037, 16.658], [3.928, 4.572, 15.468], [4.095, 9.595, 13.279], [1.214, 7.063, 18.184], [7.674, 9.133, 12.667], [1.718, 5.961, 15.192], [9.02, 8.799, 16.469], [7.402, 7.81, 14.745], [8.947, 8.98, 20.22], [8.79, 0.267, 18.274]]}, "structure_after_r2SCAN": {"cell_angstrom": [10.5, 10.5, 29.0], "elements": "Si O O O O O Si O O O O O Si Si O Si O O O Si O O O Si O Si Si Si O O Si Si O Si Si Si O O O Si Si O Si O O Si O O O O O Si O Si O O O O Si O Si O Si O O O O O O O O O O O O O O O Hf Hf O O O O O Hf Hf Hf Hf O O O O O O O Hf O Hf Hf O Hf O Hf Hf O O O O O Hf O O O O O O Hf O O O Hf O O Hf Hf O Hf O O Hf O Hf Hf O Hf O O O O O O Hf Hf Sn Sr O O Sr Sr O Sr O O Sn O Sr Sr O O O O", "tags": "110111110011111110000100100001110110001000001000001010101010001011100111111222121221212111212211212222212221112112122112121111122212212211122211111111111111111111", "positions_angstrom": [[10.325, 2.318, 11.614], [2.39, 5.516, 12.767], [5.498, 1.942, 7.661], [5.213, 8.478, 11.829], [8.738, 2.476, 12.137], [3.607, 7.451, 10.043], [2.46, 6.578, 9.312], [10.097, 9.365, 12.078], [8.62, 5.064, 6.561], [3.021, 6.167, 7.867], [10.11, 7.193, 14.249], [7.687, 4.314, 10.71], [5.164, 7.698, 10.42], [7.244, 3.236, 11.817], [6.021, 2.303, 11.231], [8.908, 7.343, 15.305], [5.937, 6.267, 10.593], [2.45, 4.68, 5.658], [6.457, 4.384, 7.89], [3.416, 8.642, 6.122], [3.221, 0.674, 7.301], [8.234, 6.054, 9.052], [1.993, 8.897, 6.918], [6.089, 3.212, 6.838], [6.225, 1.34, 19.063], [8.752, 9.887, 7.183], [2.376, 6.126, 6.352], [6.188, 8.374, 7.673], [5.011, 3.895, 5.835], [3.914, 1.581, 9.773], [2.198, 4.411, 11.624], [4.391, 2.018, 11.289], [9.232, 0.253, 5.883], [7.579, 5.917, 10.543], [0.39, 3.482, 16.474], [0.744, 7.982, 7.444], [3.233, 3.182, 7.653], [9.786, 8.64, 7.355], [1.121, 7.505, 9.005], [7.53, 5.58, 7.677], [8.826, 3.444, 6.462], [0.48, 1.343, 7.501], [0.002, 1.269, 5.941], [3.533, 9.895, 5.091], [2.05, 5.314, 10.223], [3.462, 3.5, 6.054], [7.404, 2.807, 5.991], [4.726, 8.61, 7.055], [8.807, 0.345, 8.502], [3.287, 2.171, 5.147], [8.321, 6.875, 11.564], [3.953, 1.818, 8.202], [0.665, 1.232, 12.442], [2.821, 0.724, 5.694], [3.506, 3.406, 11.586], [9.991, 2.781, 5.534], [6.71, 3.988, 13.109], [9.069, 2.975, 8.004], [5.06, 3.84, 16.334], [6.768, 6.92, 7.255], [9.789, 1.638, 8.561], [0.836, 6.633, 6.514], [0.682, 10.162, 12.951], [7.237, 9.408, 7.009], [4.082, 0.847, 12.313], [10.284, 1.881, 10.053], [0.718, 3.694, 11.705], [3.229, 7.18, 5.441], [1.272, 0.677, 5.18], [6.405, 4.755, 16.254], [8.679, 5.931, 16.039], [6.002, 8.528, 9.285], [6.344, 5.381, 19.37], [6.295, 8.826, 19.562], [7.216, 3.336, 18.278], [10.235, 5.216, 23.642], [2.178, 5.222, 23.681], [7.746, 3.474, 21.873], [10.042, 0.157, 16.261], [1.03, -0.034, 23.262], [9.083, 5.13, 20.027], [10.273, 3.465, 21.684], [2.18, 8.715, 23.681], [0.267, 10.213, 14.506], [4.98, 5.228, 23.623], [10.378, 0.09, 19.561], [3.611, 8.72, 22.146], [10.204, 3.373, 19.604], [2.642, 5.316, 18.46], [3.982, 1.787, 19.979], [4.982, 1.727, 23.624], [1.056, 8.712, 19.878], [10.272, 6.968, 21.685], [5.021, 6.972, 21.664], [0.991, 1.818, 19.313], [4.21, 7.946, 14.654], [8.863, 5.223, 22.169], [3.79, 7.002, 18.021], [8.863, 1.723, 22.169], [1.031, 6.968, 23.263], [7.748, 6.975, 21.873], [6.271, -0.024, 23.256], [4.98, 8.725, 23.62], [2.374, 8.646, 18.422], [1.032, 3.467, 23.264], [2.492, -0.032, 21.863], [5.02, 3.471, 21.668], [2.15, 9.383, 12.846], [0.163, 4.117, 15.037], [3.897, 5.231, 20.038], [6.273, 3.474, 23.256], [5.816, 9.936, 14.189], [3.747, 8.641, 20.046], [7.42, 5.225, 23.686], [9.097, 1.744, 20.113], [2.495, 3.471, 21.866], [10.236, 8.724, 23.641], [7.915, 8.751, 18.27], [5.48, 2.253, 16.237], [2.182, 1.717, 23.681], [6.496, 7.327, 17.437], [6.273, 6.975, 23.253], [4.349, 3.873, 17.888], [1.106, 5.05, 19.692], [5.231, 7.047, 19.458], [7.745, 5.318, 17.798], [6.568, 9.96, 16.977], [3.612, 1.72, 22.149], [7.423, 1.727, 23.691], [7.745, -0.023, 21.874], [5.51, 3.378, 19.542], [7.42, 8.726, 23.687], [3.611, 5.222, 22.149], [4.922, -0.081, 19.566], [2.492, 6.97, 21.862], [8.863, 8.726, 22.167], [1.78, 4.1, 17.096], [9.702, 3.837, 17.58], [0.961, 10.026, 17.675], [5.019, -0.027, 21.668], [10.24, 1.717, 23.637], [10.271, -0.036, 21.682], [10.423, 6.849, 19.597], [5.908, 8.524, 15.709], [7.094, 1.459, 17.255], [4.93, 5.594, 13.478], [8.891, 6.968, 18.362], [3.782, 10.083, 17.941], [0.214, 7.093, 11.927], [2.746, 1.713, 17.601], [8.46, 1.45, 15.821], [8.309, 3.749, 14.82], [0.626, 1.883, 16.404], [3.984, 4.437, 15.309], [4.117, 9.539, 13.223], [1.303, 6.908, 17.946], [7.721, 9.096, 12.6], [1.708, 5.937, 15.105], [9.069, 8.668, 16.3], [7.397, 7.709, 14.614], [9.056, 8.834, 20.007], [8.884, 0.13, 18.086]]}, "run_times": ["melt and quench of 2 cells with the learned potential PET-MAD, 64 runs (162 atoms): 2,131 to 4,715 s each on 4 vCPUs (AMD EPYC, Intel Xeon).", "r²SCAN relaxation, 127 runs (162 atoms): 116 to 2,075 s each on 16 vCPUs (AMD EPYC, Intel Xeon).", "HSE06 single point, 3 runs (162 atoms): 518 to 958 s each on 16 vCPUs (AMD EPYC)."]}